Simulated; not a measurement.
{"formula": "GdCuO2", "space_group": "P6_3/mmc", "property": "lattice thermal conductivity", "of": {"temperature_K": 600}, "method": {"name": "the phonons' Boltzmann equation with three-phonon, four-phonon and isotope scattering but none by spins, and wave-like tunnelling between branches, on forces from r²SCAN", "program": "The DFT code, phono3py 4.13 and FourPhonon 1.3, with our own scripts for the force constants", "known_error": "In our test of r²SCAN near 300 K on 7 crystals with such strongly damped phonons, it was typically a factor of 1.4 from the measured value, and mostly too low. None of those was a metal or a magnet, or held hydrogen."}, "notes": ["The crystal is taken as perfectly ordered, and any mixing of its elements on one kind of site, as in a solid solution, would usually lower the conductivity, and greatly if their masses differ widely.", "The conductivity is a mean over directions, for the perfect lattice as it is at 0 K, whether or not that survives to this temperature.", "The force constants were fitted to the forces in 20 randomly displaced supercells, with Born charges found by perturbation theory with PBEsol, on the crystal as relaxed in that.", "The strongest bonds set the cubic forces' share, which says little of a loosely held atom.", "The carriers' medians are weighted by the heat that each mode carries, and that of the free path needn't be the product of the other two. These medians follow whichever modes still carry the heat, so more scattering can raise them.", "Branches are counted from the lowest at each wavevector.", "The phonons' mesh has 1,445 wavevectors, and a listed mode's share of the heat is that of all its equivalent wavevectors together. The modes nearest Γ also stand for the longer waves that the mesh misses, so their shares, and those of the lowest frequencies, depend on the mesh. The four-phonon rates are sampled at random, so the lifetime and share of a mode that is scattered mostly that way can be far off.", "Tunnelling between branches is in the conductivity, and is left out of the shares of the heat and of the medians.", "The grains' walls are taken to scatter every phonon. The values by axis within one grain have the bulk crystal's tunnelling.", "The heat capacity and the diffusivity too are the vibrations' alone.", "Wavevectors q are in the reciprocal axes of the conventional cell.", "The remaining notes are on the crystal's structure and ground state.", "r²SCAN binds monovalent Cu in oxides too weakly against divalent Cu and the metal, by about 0.1 eV for each Cu atom in our test against measurement. So it makes Cu₂O unstable against CuO and Cu, though the real one is stable.", "The gap in r²SCAN is typically 20 to 30% too narrow, by our tests.", "r²SCAN can choose the wrong magnetic order, or give one to a crystal that really has none."], "caution": "Some of these results are doubtful; see the notes after them.", "values": {"conductivity_W_per_m_K": 7.1, "conductivity_by_axis_W_per_m_K": {"a": 6.7, "b": 6.7, "c": 7.8}, "isotopically_pure_conductivity_W_per_m_K": 7.1, "conductivity_in_100_nm_grains_W_per_m_K": 4.2, "conductivity_by_axis_within_one_100_nm_grain_W_per_m_K": {"a": 4.0, "b": 4.0, "c": 4.5}, "frequency_below_which_heat_is_carried_in_100_nm_grains_cm-1": {"50%": 59, "90%": 153}, "percent_of_heat_by_the_lowest_three_branches_in_100_nm_grains": 54, "lattice_thermal_diffusivity_mm2_per_s": 2.9, "isochoric_heat_capacity_MJ_per_m3_K": 2.45, "heat_carriers": {"median_free_path_nm": 57, "median_speed_km_per_s": 2.8, "median_lifetime_ps": 18, "percent_of_heat_capacity_that_carries_half_the_heat": 0.74}, "frequency_below_which_heat_is_carried_cm-1": {"50%": 43, "90%": 124}, "percent_of_heat_by_frequency_cm-1": {"0 to 20": 14, "20 to 40": 32, "40 to 60": 23, "60 to 80": 14, "80 to 100": 4, "100 to 120": 3, "120 to 140": 3, "140 to 160": 2, "160 to 180": 1, "over 180": 4}, "percent_of_heat_by_branch": {"1": 24, "2": 26, "3": 12, "4": 11, "5": 13, "6": 1, "7 to 24": 12}, "modes_that_carry_the_most_heat": [{"branch": 2, "at": "q = (1/17, 0, 0)", "equivalent_wavevectors": 6, "frequency_cm-1": 18, "speed_km_per_s": 2.8, "lifetime_ps": 180, "percent_of_heat": 4.9}, {"branch": 2, "at": "q = (1/17, 0, 1/5)", "equivalent_wavevectors": 12, "frequency_cm-1": 26, "speed_km_per_s": 3.0, "lifetime_ps": 83, "percent_of_heat": 4.6}, {"branch": 1, "at": "q = (1/17, 0, 1/5)", "equivalent_wavevectors": 12, "frequency_cm-1": 20, "speed_km_per_s": 2.7, "lifetime_ps": 100, "percent_of_heat": 4.4}, {"branch": 5, "at": "q = (1/17, 0, 1/5)", "equivalent_wavevectors": 12, "frequency_cm-1": 43, "speed_km_per_s": 4.9, "lifetime_ps": 28, "percent_of_heat": 4.2}, {"branch": 2, "at": "q = (1/17, 1/17, 1/5)", "equivalent_wavevectors": 12, "frequency_cm-1": 33, "speed_km_per_s": 3.8, "lifetime_ps": 56, "percent_of_heat": 4.0}, {"branch": 5, "at": "q = (0, 0, 1/5)", "equivalent_wavevectors": 2, "frequency_cm-1": 37, "speed_km_per_s": 6.2, "lifetime_ps": 72, "percent_of_heat": 3.4}, {"branch": 3, "at": "q = (1/17, 0, 0)", "equivalent_wavevectors": 6, "frequency_cm-1": 33, "speed_km_per_s": 5.0, "lifetime_ps": 30, "percent_of_heat": 2.7}, {"branch": 1, "at": "q = (2/17, 0, 1/5)", "equivalent_wavevectors": 12, "frequency_cm-1": 34, "speed_km_per_s": 3.9, "lifetime_ps": 34, "percent_of_heat": 2.4}], "heat_capacity_weighted_anharmonic_linewidth_percent_of_frequency": 6.5, "cubic_forces_at_classical_thermal_displacements_percent_of_harmonic": 28, "four_phonon_percent_of_heat_carrying_phonons_scattering": 24, "tunnelling_percent_of_conductivity": 3}, "structure": {"cell": {"a": 3.612, "c": 11.329}, "sites": [["Gd", "2a", 0, 0, 0], ["Cu", "2c", "1/3", "2/3", 0.25], ["O", "4f", "1/3", "2/3", 0.0908]], "relaxed_in": "r²SCAN", "starting_structure": "a calculated one from the Open Quantum Materials Database"}, "ground_state": {"method": "r²SCAN", "program": "dft", "energy_above_hull_meV_per_atom": 21, "magnetic_order": "antiferromagnetic"}, "notes_on_the_results": {"notes": ["The forces are those of the antiferromagnetic state that was calculated, at 0 K. Its spins then have less symmetry than the crystal, so the fit averages the force constants over their domains, and misses the harmonic forces by 1.1%. Heat that the spins carry is left out, and so is their scattering of phonons. That scattering would lower the lattice's part, above all where the spins are disordered. In our test at 300 K, MnF₂, MnO and MnTe, and NiO and Fe₂O₃ with a U, came out at 0.7 to 1.4 times their measured conductivities, but Cr₂O₃ at 3.4 times.", "The conductivity would be 36% higher without four-phonon scattering, and unchanged in the relaxation-time approximation.", "Our own correction for the longest sound waves, which phono3py's mesh samples poorly, gives 12% of the conductivity.", "Tunnelling isn't calculated again for the mean values without four-phonon scattering, with one isotope of each element and in grains, but is held at 0.20 W/(m K).", "By the fitted force constants, the lowest optical mode at Γ is 30 cm⁻¹, moving the atoms mostly perpendicular to c, with 84% of its kinetic energy on Gd and 16% on O; and the lowest mode of the waves that double the cell, at A, is 19 cm⁻¹, moving the atoms mostly perpendicular to c, with 72% of its kinetic energy on Gd, 14% on Cu and 14% on O. Under 40 cm⁻¹ the fit can be off by tens of cm⁻¹, and can hide a weak instability.", "At 600 K its phonons are strongly damped. Heat then also shifts their frequencies, which is left out, and can change the value by a third or more.", "A separate calculation of its harmonic spectrum, by frozen waves, found no imaginary mode at its own wavevectors."]}, "run_times": {"this_property": ["Drawing of randomly displaced supercells: 1 s on 4 vCPUs (AMD EPYC).", "r²SCAN single point, 24 runs (spin-polarised): from 31 s (96 atoms, 2 k-points) to 4.4 min (160 atoms, 6 k-points) on 16 vCPUs (AMD EPYC), summing to 40 min.", "PBEsol single point (32 atoms, 16 k-points, spin-polarised): 37 s on 4 vCPUs (AMD EPYC).", "PBEsol single point (32 atoms, 72 k-points, spin-polarised): 29 s on 16 vCPUs (AMD EPYC).", "PBEsol relaxation (32 atoms, 16 k-points, spin-polarised, 5 steps): 21 s on 16 vCPUs (AMD EPYC).", "PBEsol single point with band energies, 3 runs (32 atoms, 72 k-points, spin-polarised): from 37 s (bands at 6 k-points) to 75 s (bands at 60 k-points) on 16 vCPUs (AMD EPYC), summing to 2.7 min.", "PBEsol DFPT permittivity and Born charges with their ground state (32 atoms, 36 k-points, 144-point k-mesh for the field's response in a reduced basis, spin-polarised): 13 min on 16 vCPUs (AMD EPYC).", "phono3py and FourPhonon, phonon Boltzmann transport with three-phonon scattering and randomly sampled four-phonon processes, after a fit of force constants to given forces (8 atoms, 1,445 three-phonon q-points): 2.3 min on 16 vCPUs (AMD EPYC).", "Together these used 16 vCPU-hours."]}}